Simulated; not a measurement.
{"formula": "SnGeF6", "space_group": "C2/c", "property": "Mössbauer parameters", "of": {"nucleus": "119Sn"}, "method": {"name": "r²SCAN", "program": "dft", "known_error": "In our tests its isomer shifts missed 27 measured ones by 0.12 mm/s on average, and its splittings were typically a quarter off, and too large for tin(II)."}, "notes": ["The parameters are for atoms at rest. Velocities are for the γ ray of 23.87 keV. The splitting has the sign of eQVzz, for the excited level's tabulated quadrupole moment Q of −132 mb (Stone, IAEA, INDC(NDS)-0833, 2021).", "The isomer shift is against CaSnO₃ or SnO₂, from the density at the nucleus by a straight line that is fitted to the measured shifts of 27 sites. How well it ranks similar crystals hasn't been tested.", "Spin–orbit coupling is left out, which can move the gradients at and beside Sn. In our tests it moved some heavy elements' by next to nothing, and Bi's in Bi₂Se₃ by over half.", "The remaining notes are on the crystal's structure and ground state.", "The gap of a halide in r²SCAN is typically 25 to 35% too narrow, by our tests."], "values": {"sites": {"Sn": {"isomer_shift_mm_per_s": 4.27, "quadrupole_splitting_mm_per_s": 0.83, "Vzz_1e21_V_per_m2": -10.0, "asymmetry": 0.12, "Vzz_axis": "along b"}}}, "structure": {"cell": {"a": 9.547, "b": 4.947, "c": 9.565, "beta": 103.26}, "sites": [["Sn", "4e", 0, 0.2384, 0.25], ["Ge", "4c", 0.25, 0.25, 0], ["F", "8f", 0.09, 0.4067, 0.8837], ["F", "8f", 0.1474, 0.0438, 0.5096], ["F", "8f", 0.1977, 0.3847, 0.1568]], "relaxed_in": "r²SCAN", "starting_structure": "a calculated one from the Alexandria database"}, "ground_state": {"method": "r²SCAN", "program": "dft", "energy_above_hull_meV_per_atom": 0, "magnetic_order": "none"}, "notes_on_the_results": {"notes": ["By Löwdin's projections, Sn's valence shell holds 1.88 s and 0.88 p electrons, of which the p orbital along the axis of Vzz holds 0.35 electrons, and the two across it 0.26 each on average. These counts move charge from anions to cations, so they compare only between sites with like neighbours, and to about 0.03 electron. In our tests an imbalance of under 0.2 electron followed the gradient poorly. In a few test crystals an s electron was worth about +3.6 mm/s of shift, and a p electron −0.4."]}, "run_times": {"this_property": ["r²SCAN single point with electric field gradients (16 atoms, 200 k-points): 7 s on 16 vCPUs (AMD EPYC).", "r²SCAN single point (16 atoms, 200 k-points): 10 s on 16 vCPUs (AMD EPYC).", "Together these used 4.5 vCPU-minutes."]}}